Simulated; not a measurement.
{"formula": "Y4NiAl3", "space_group": "P4/mmm", "property": "relaxed structure and formation energy", "method": {"name": "r²SCAN", "program": "dft", "known_error": "On magnetic metals in our tests, it missed measured formation enthalpies by 0.08 eV per atom and volumes by 2% on average. Its competing phases and elements may have used any of our builds. Put on one zero, their energies agreed within 0.13 meV per atom in nine of ten, but about one magnetic run in fifty ended in another state."}, "notes": ["A learned potential took the relaxation's first steps, and DFT finished it. No distortion of lower symmetry was looked for, except any that an order of spins or orbitals brings, so the crystal may be unstable against one.", "The hull is built from a list of measured and predicted phases of these elements, in the same method. Most of those were relaxed by a learned potential and then loosely by DFT, which in a few left the potential's cell as it was.", "In our tests the cohesive energies of 22 transition metals missed by 0.4 eV per atom on average, and a compound carries its elements' errors in proportion.", "The states at the Fermi level are averaged over about 0.1 eV.", "A label such as Y1 counts that element's sites, in the structure's order.", "The formation energy is relative to hcp Y (ferromagnetic in r²SCAN, unlike the real metal; the moments lower that metal by about 40 meV per Y atom), ferromagnetic fcc Ni and fcc Al.", "Our list of phases has no other structure of this formula, so none was compared."], "caution": "Some of these results are doubtful; see the notes after them.", "values": {"formation_energy_eV_per_atom": -0.404, "energy_above_hull_meV_per_atom": 71, "cohesive_energy_eV_per_atom": 4.39, "band_gap_eV": 0.0, "states_at_fermi_level_per_eV_per_atom": 0.35, "unenhanced_sommerfeld_coefficient_mJ_per_K2_per_mol_of_atoms": 0.82, "density_g_per_cm3": 4.6, "volume_Å3_per_atom": 22.36, "magnetic_order": "antiferromagnetic", "kind_of_order_is_decided_in_this_method": false, "net_moment_μB_per_formula_unit": 0.0, "dimensions_of_bonding": 3, "is_polar": false, "nearest_neighbours_Å": {"Y–Ni": 2.96, "Y–Al": 3.11}, "neighbours": {"Y1": "4 Ni at 2.96 Å, 4 Al at 3.12 Å and 5 Y (1 at 3.22 and 4 at 3.51 Å)", "Y2": "8 Al (4 at 3.11 and 4 at 3.12 Å) and 4 Y at 3.51 Å", "Ni": "8 Y at 2.96 Å [cube]", "Al1": "8 Y at 3.12 Å", "Al2": "8 Y (4 at 3.11 and 4 at 3.12 Å)"}, "shortest_distances_of_other_pairs_Å": {"Ni–Al": 3.5, "Ni–Ni": 3.51, "Al–Al": 3.51}, "lowest_mixture_of_other_formulas": [{"formula": "Y8NiAl3", "space_group": "P6_3mc", "share_of_atoms": 0.409, "formation_energy_eV_per_atom": -0.332, "structure_is_by_analogy": true}, {"formula": "YNiAl2", "space_group": "Cmcm", "share_of_atoms": 0.364, "formation_energy_eV_per_atom": -0.681, "structure_is_from": "the Materials Project"}, {"formula": "Y3Al2", "space_group": "I4/mcm", "share_of_atoms": 0.227, "formation_energy_eV_per_atom": -0.4, "structure_is_by_analogy": true}], "energy_above_that_mixture_meV_per_atom": 71}, "structure": {"cell": {"a": 3.508, "c": 14.537}, "sites": [["Y", "2g", 0, 0, 0.1109], ["Y", "2g", 0, 0, 0.3697], ["Ni", "1c", 0.5, 0.5, 0], ["Al", "1d", 0.5, 0.5, 0.5], ["Al", "2h", 0.5, 0.5, 0.241]], "relaxed_in": "r²SCAN", "before_relaxation": {"source": "a calculated one from the Alexandria database", "space_group": "P4/mmm", "cell": {"a": 3.517, "c": 14.573}, "sites": [["Y", "2g", 0, 0, 0.1115], ["Y", "2g", 0, 0, 0.3698], ["Ni", "1c", 0.5, 0.5, 0], ["Al", "1d", 0.5, 0.5, 0.5], ["Al", "2h", 0.5, 0.5, 0.2414]]}}, "notes_on_the_results": {"notes": ["The relaxed crystal is itself among the listed phases, one from Alexandria.", "The magnetic order is undecided, since the lowest states are too close to rank with confidence. Only some starts reach its moments, and DFT often gives such a metal moments that the real one lacks, so this one's may not be real."]}, "run_times": {"relaxation_and_ground_state": ["The learned potential PET-OMat, first guess at the structure, which DFT may not use (8 atoms): 9 s on 4 vCPUs (AMD EPYC).", "r²SCAN single point, 12 runs: from 13 s (8 atoms, 196 k-points, light settings) to 49 s (16 atoms, 98 k-points, spin-polarised, light settings) on 4 vCPUs (Intel Xeon), summing to 4.8 min.", "r²SCAN single point, 3 runs (16 atoms, spin-polarised): from 21 s (128 k-points, light settings) to 30 s (256 k-points) on 16 vCPUs (Intel Xeon), summing to 73 s.", "r²SCAN relaxation (8 atoms, 256 k-points, 10 steps): 55 s on 4 vCPUs (Intel Xeon).", "r²SCAN single point with band energies (16 atoms, 256 k-points, bands at 91 k-points, spin-polarised): 46 s on 16 vCPUs (Intel Xeon).", "Together these used 55 vCPU-minutes."]}}